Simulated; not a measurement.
{"formula": "Si3N4", "space_group": "P6_3/m", "property": "point defect", "of": {"defect": "Ce on Si's site"}, "method": {"name": "HSE06 supercell at one k-point, with the atoms relaxed from where r²SCAN left them after a search in PBEsol, and corrected for its size, with r²SCAN's changes of energy in a larger supercell of 168 atoms", "program": "VASP 6.6.1, with our DFT code for the band gap and the permittivities, and pydefect 0.10.1 for the correction", "known_error": "Levels of a 4f shell weren't checked against measurement, but in r²SCAN Eu's lay 1.1 and 2.9 eV nearer the valence band, in two crystals, than an empirical model of spectra puts them; those tests had no larger supercell and no relaxation in the hybrid. This method failed a later check on impurities of many sorts, though it would have passed without the cases in Ge. It missed 11 of 52 measured levels, and we allowed at most a fifth. With each missed one put at a band edge, it was off by 17% of the gap on average, and a guess of mid-gap by 24%. That leaves out 54 more, which it hadn't settled or hadn't been run for. Of the 33 in hosts other than Ge it missed 2, and was off by 9%, against that guess's 24%."}, "notes": ["Where Ce has a partly filled d or f shell, its levels are less sure, since its starting structures and spins come from semilocal functionals, and a hybrid too can misplace such a shell. Spin–orbit coupling is left out, though it is strong in the f shell of Ce.", "The remaining notes are on the crystal's structure and ground state.", "The gap in r²SCAN is typically 20 to 30% too narrow, by our tests."], "caution": "Some of these results are doubtful; see the notes after them.", "structure": {"cell": {"a": 7.606, "c": 2.906}, "sites": [["Si", "6h", 0.1755, 0.4061, 0.25], ["N", "2c", "1/3", "2/3", 0.25], ["N", "6h", 0.3303, 0.2991, 0.25]], "relaxed_in": "r²SCAN", "starting_structure": "a measured one from the Crystallography Open Database"}, "values": {"host_band_gap_eV": 5.77, "stable_charges": [1, 0, -1], "transition_levels": [{"charges": "+1/0", "above_valence_band_eV": 0.15, "below_conduction_band_eV": 5.62}, {"charges": "0/-1", "above_valence_band_eV": 3.05, "below_conduction_band_eV": 2.72}], "capture_of_a_carrier": {"charge_before": -1, "captures": "hole", "zero_phonon_line_eV": 3.05, "relaxation_energy_eV": 0.73, "mean_phonon_energy_meV": 101, "huang_rhys_factor": 7.2, "classical_barrier_to_nonradiative_capture_eV": 1.85, "emission_peak_if_radiative_eV": 2.32, "emission_width_at_300_K_eV": 0.65}}, "ground_state": {"method": "r²SCAN", "program": "our DFT code", "energy_above_hull_meV_per_atom": 0, "magnetic_order": "none"}, "notes_on_the_results": {"notes": ["Charges from +2 to −4 were calculated, in a supercell of 84 atoms whose images lie 9.6 Å apart. There, at one mean-value k-point, away from Γ, VASP relaxed 40 defect structures with PBEsol, and then, with r²SCAN, the best at each charge that the defect held. A relaxation stops, often at its first step in the second functional, once it is predicted to gain under 4 meV more in the first or 8 meV in the second, and that gain is counted. One that runs out of steps may have up to 50 meV left. The size correction (after Kumagai and Oba) uses a static permittivity of 7.7.", "VASP then relaxed the perfect cell and seven of the defect's structures in HSE06, on the same lattice. The perfect cell's atoms hardly moved. The valence-band top is the perfect cell's highest level, moved by r²SCAN's step from its k-point to the true top, and the gap of 5.8 eV is HSE06's by our DFT code.", "With r²SCAN, VASP also relaxed the states that are stable or nearly so in a larger supercell, of 168 atoms whose images lie 13.2 Å apart, and corrected them likewise. That changed their energies by +0.18 eV at +2, +0.15 eV at +1, −0.09 eV at 0, −0.10 eV at −1, −0.12 eV at −2 and +0.11 eV at −3. HSE06 wasn't run in that cell, and its energies at those charges are given the same changes. A still larger cell might move a level by up to as much again, either way.", "As the Fermi level rises through the gap, the defect's charge goes from +1 to 0, then −1. (+1/0) lies 0.15 eV above the valence-band top and 5.62 eV below the conduction-band bottom. (0/−1) lies 3.05 eV above the valence-band top and 2.72 eV below the conduction-band bottom.", "Counting from the valence-band top, the study from r²SCAN's energies, in the same gap, has (+2/+1) at 0.12 eV; (+1/0) at 0.63 eV; (0/−1) at 3.34 eV; (−1/−2) at 5.72 eV. Not all of that study's levels are settled.", "At a charge of 0, it has 4 N at 2.09 to 2.14 Å, where Si had 4 N at 1.73 Å. At a charge of −1, with one unpaired electron and 97% of the atoms' spin on one Ce, it has 4 N at 2.18 Å, where Si had 4 N at 1.73 Å. At a charge of +1, with one unpaired electron and 75% of the atoms' spin on one N, it has 4 N at 2.11 to 2.43 Å, where Si had 4 N at 1.73 Å (of which 1 N is now 3.86 Å away), and lies 2.1 Å off the site.", "The defect's own relaxation in HSE06 gained 0.04 eV at +2, 0.03 eV at +1, 0.03 eV at 0, 0.00 eV at −1, 0.04 eV at −2, 0.02 eV at −3 and 0.04 eV at −4.", "At a charge of −1 the defect can capture a hole from the valence-band top, which frees 3.05 eV. The atoms then move, by 1.1 amu^½ Å in mass-weighted distance, and give 0.73 eV to phonons, so the emission peaks at 2.32 eV. Of that relaxation, 0.24 eV is the correction for the cell's size, mostly for the ions' polarisation beyond it. The motion and its forces are only those within the cell. By the forces that set off that motion, the phonons' mean energy is 101 meV, and so the Huang–Rhys factor is 7.2. That makes the band 0.64 eV wide at half its height in the cold, and 0.65 eV at 300 K. The two states' parabolas cross 1.8 eV up, which is the classical barrier to capture without light. Any error in HSE06's gap passes into these energies. Stiff modes rule the phonons' mean energy, so the Huang–Rhys factor is a lower bound. This isn't the light of a transition within Ce's own d or f shells, which wasn't calculated. In our one test, HSE06 put the emission of C in GaN 0.6 eV too low.", "At a charge of +1 it has moved so far that it is really an interstitial beside a vacancy. An electron that might trap itself beside it wasn't sought. Only the nearest neighbours are listed, so longer bonds may be left out.", "In the study in r²SCAN, but for the move of the valence-band top to HSE06's, the last hole at a charge of +1 is bound hardly more deeply, if at all, than one that traps itself in the perfect crystal, which gains 0.16 eV with its self-interaction avoided. So it may belong or pass to the host, and that charge may not be stable. HSE06 often makes so wide a gap too narrow, by a few tenths of an eV or, in the widest, by over 2 eV, so levels may lie further from one edge or both than is given, and one just inside the true gap may be missed.", "The functionals r²SCAN and HSE06 agree that this defect can turn positive (a donor level) or negative (an acceptor level), but not on its charges: in r²SCAN it is stable at a charge of +1, 0, −1 and −2; in HSE06 at +1, 0 and −1. A level counts here however deep it is, and needn't dope the crystal. Further charges may be stable in r²SCAN. The defect has no settled list of charges in DD-RSH-CAM. Of the levels that can be compared, (+1/0) differs most: r²SCAN and HSE06 put it 11% and 3% of the way up their gaps, and differ by 8% of the gap. These results aren't independent: each hybrid starts from r²SCAN's structures and spins and tries no other charge, and r²SCAN takes HSE06's band edges.", "Across a series of dopants on Si's site in this crystal, r²SCAN, HSE06 and DD-RSH-CAM mostly agree on the trend of the levels that all three give as values. Among 17 dopants, 121 pairs of those levels have the same charges and lie at least 5% of the gap apart in some functional, and all three put 120 of these pairs in the same order. That leaves out any level that one of them doesn't settle, on which they may agree less. On whether a dopant can turn positive, negative, both or neither anywhere in the gap, they agree for 11 of the 12 whose stable charges all three give."]}, "run_times": {"this_property": ["Our DFT code, r²SCAN single point (14 atoms, 72 k-points): 5 s on 4 vCPUs (AMD EPYC).", "Our DFT code, HSE06 single point with band energies (14 atoms, 63 k-points, bands at 6 k-points): 34 s on 16 vCPUs (AMD EPYC).", "Our DFT code, r²SCAN single point with band energies (14 atoms, 160 k-points, bands at 4 k-points): 6 s on 4 vCPUs (AMD EPYC).", "Our DFT code, r²SCAN DFPT Γ-point phonons, permittivity and Born charges with their ground state (14 atoms, 72 k-points, further k-points of its own for the field's response): 18 s on 16 vCPUs (AMD EPYC).", "pydefect, finite-size charge corrections, 56 runs: 1 to 7 s each on 4 vCPUs, summing to 2.4 min.", "Its runs, timed or not, include those on the perfect crystal, and the semilocal search for the defect's structures."]}}